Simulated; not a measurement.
{"film": "amorphous In–Ga oxide (In:Ga = 1:5)", "defect": "an oxygen vacancy", "method": "Plane-wave PAW DFT in VASP 6.6.1, with the potentials In_d, Ga_d_GW, Zn, O and H, at 450 eV, in a periodic amorphous cell of about 72 metal atoms, made self-consistent at the one k-point (¼, ¼, ¼). Each run begins with a rough one in PBEsol, which in a charged cell gives a BRMIX warning, as it starts from neutral atoms. Every run is a single point at a structure that r²SCAN relaxed in our DFT code, in a cell that a learned potential had quenched. A defect's structure is a minimum from a search about one site. It needn't be the lowest there, nor its charge the stable one. The cell has one defect for about 100 O, and a uniform background cancels any charge. Its O are matched to the perfect film's by the least movement, which also names any vacant site, and a distance from the defect is from the nearest of that site and its H. r²SCAN and LAK are meta-GGAs, and HSE06 is a screened hybrid. A shift is a core electron's binding energy, as XPS sees it, less its element's mean in the perfect cell. An initial-state shift has no hole, and is that of the depth of r²SCAN's 1s level, for the metals too. A shift with the hole comes from the cost in total energy of taking an electron from one atom's O 1s, In 3d, Ga 2p or Zn 2p shell and out of the cell, while the valence electrons relax, without spin, and the atoms and the other core electrons are held. That cost less the 1s level's depth is set against its mean over eight O, or two atoms of that metal, drawn at random from the perfect cell, and the difference is added to the initial-state shift. A defect's cell is aligned with the perfect one on the levels of the half of the atoms that lie furthest from the defect. The atoms described are any hydroxyl's O, the nearest metal to any H on metal and, where electrons are trapped, the nearby metal or pair of metals whose spheres gain most s electrons in r²SCAN. Beside an H, those must also match the metals that hold the electrons in our DFT code. If that leaves no O or no metal, the most changed one is added, which is that within 4 Å whose 1s level the defect moves most, up or down. In, Ga and Zn count as bonded to O within 2.65, 2.35 and 2.5 Å, and to H within 2.45, 2.2 and 2.25, and H to O within 1.3.", "film's_making": "The film is modelled by 8 cubic, periodic and stoichiometric cells of 180 atoms, with no surface and no hydrogen of their own. A learned potential cooled each from a melt, at 10 K/ps from 1,900 to 700 K, at no pressure. r²SCAN relaxed the cells to zero pressure, though a cube keeps a shear stress of about 1 GPa, and aged them: it put a vacancy (neutral, and +2) or a proton at each O, or a hydride beside each metal atom, relaxed, undid that and relaxed again, and kept any form that was over 0.04 eV lower with no O–O or metal–metal bond. A wider search can still find lower ones. A sputtered or ALD film isn't made so, and its structure may differ.", "known_errors": "An initial-state shift can have the wrong sign beside a defect: in our first 450 or so defects, r²SCAN's hole added 0.4 to 1.0 eV at a hydroxyl, and took 0.3 to 1.0 eV from a metal with trapped electrons, 0.2 ± 0.1 from a hydride's metal and 0.1 ± 0.2 from an O beside a vacancy. Beside a charged defect that was alone, with no free carriers, the shifts would be roughly 0.2 eV higher for each positive charge and lower for each negative one, which can be 100% of them, and that isn't added. The few drawn atoms leave the zero of the shifts with a hole unsure by about 0.04 eV, or 8% of a shift of 0.5 eV. In five defects' cells, a cutoff of 600 eV or four k-points moved r²SCAN's shifts by at most 0.01 eV, or 2% of their mean size. Between gases, such shifts were within about 5% of those of PySCF with all electrons, though each metal had only two or three gases. No larger cell was tried, and no second code has repeated a film.", "lab_check": "Against hydroxyls' measured O 1s shifts in eight crystalline hydroxides and oxyhydroxides, r²SCAN's were 14% (0.16 eV) off on average, mostly too small, which passes our bar of 25%. LAK's and HSE06's were 12% off. In amorphous InGaZnO₄, ZnGa₂O₄ and ZnAl₂O₄, seven separations of O 1s from a metal's line, less the same in that metal's own oxide, were 92% (0.23 eV) off in r²SCAN, which misses that bar, though the sources themselves scatter by 0.1 to 0.3 eV. The shifts of metal–metal bonds in GaSe and InSe had the right sign and were 33% too small, but are too few for a test. No shift at a vacancy or a hydride was checked.", "series": "XPS shifts: oxygen vacancies in amorphous In–Ga oxide (In:Ga = 1:5)", "cell": {"name": "cell 3, site 161, from a later search", "atoms_with_no_defect": "In12 Ga60 O108", "side_Å": 13.06, "film's_density_g/cm³": 5.5}, "charge": "+2", "metals_about_the_vacant_site_in_the_perfect_film": "InGa2", "atoms_within_4_Å_of_the_defect_or_described_below,_by_their_numbers_in_this_cell,_xyz_in_Å": "the vacant site: 0.00 0.00 0.00; O 91: -1.65 -0.38 -0.84; In 10: 0.06 -1.81 -0.67; Ga 70: -1.14 1.38 -0.92; O 132: -0.66 2.04 0.72; O 168: 2.17 0.92 -0.09; O 117: -0.93 -1.95 1.13; Ga 46: 1.13 1.90 1.32; Ga 21: 1.78 0.60 -1.88; O 109: 0.20 1.49 -2.21; O 129: 0.89 0.28 2.66; O 131: 1.25 -1.14 -2.37; O 85: 2.16 -1.95 -0.12; In 7: -2.94 -1.06 0.92; O 112: -2.27 0.33 2.41; Ga 31: -0.77 -0.26 3.30; O 157: -2.61 2.42 -1.39; Ga 33: -2.36 -1.30 -2.85; O 82: -0.12 -3.84 -1.07", "about_this_form": ["The perfect film here is a lower form of the cell, to which the search for this defect led, though the drawn atoms are the first form's.", "The film doesn't go back once this defect is undone, so its changes include a lasting rearrangement."], "atoms": [{"line": "O 1s of atom 157", "is": "the most changed O within 4 Å", "neighbours_(and_how_many_O_each_metal_has)": "Ga at 1.86 Å (4 O), Ga at 1.90 Å (4 O), Ga at 1.92 Å (4 O)", "from_the_defect_Å": 3.82, "in_the_perfect_film": "Ga at 1.82 Å (4 O), Ga at 1.89 Å (5 O), Ga at 2.04 Å (5 O)", "moved_from_there_Å": 0.24, "initial-state_shift_in_r²SCAN_eV": 0.9, "of_which_the_change_from_the_perfect_film_eV": 0.98, "shift_with_the_hole_eV": {"r²SCAN": 0.91, "LAK": 0.94, "HSE06": 0.94}}, {"line": "In 3d of atom 10", "is": "the most changed metal within 4 Å", "neighbours": "O at 2.06, 2.08, 2.18, 2.18 and 2.23 Å; nearest metal Ga at 3.12 Å", "from_the_defect_Å": 1.93, "in_the_perfect_film": "O at 2.05, 2.06, 2.08, 2.09 and 2.18 Å; nearest metal Ga at 3.10 Å", "moved_from_there_Å": 0.24, "initial-state_shift_in_r²SCAN_eV": 0.28, "of_which_the_change_from_the_perfect_film_eV": 0.66, "shift_with_the_hole_eV": {"r²SCAN": 0.28, "LAK": 0.3, "HSE06": 0.3}}], "other_atoms_within_4_Å": {"columns": "the atom (and its neighbours), its distance from the defect in Å, its initial-state shift in r²SCAN, and the change in that from the perfect film, in eV", "rows": ["O 91 (In2Ga2, was InGa2) 1.89 0.20 0.77", "Ga 70 (4 O, was 5 O) 2.01 0.09 0.38", "O 132 (Ga3) 2.26 0.15 0.07", "O 168 (Ga3) 2.36 0.53 0.21", "O 117 (In2Ga) 2.44 -0.33 0.06", "Ga 46 (6 O, was 5 O) 2.57 0.16 0.02", "Ga 21 (4 O) 2.66 0.40 0.22", "O 109 (Ga3) 2.67 0.44 0.60", "O 129 (Ga3) 2.82 0.10 -0.32", "O 131 (InGa2) 2.91 0.51 0.42", "O 85 (InGa2) 2.91 0.13 0.30", "In 7 (5 O, was 4 O) 3.26 0.34 0.28", "O 112 (InGa2) 3.33 -0.08 0.17", "Ga 31 (4 O, was 5 O) 3.40 0.20 0.04", "Ga 33 (5 O, was 4 O) 3.92 -0.05 -0.07", "O 82 (InGa2) 3.99 -0.24 0.05"]}, "initial-state_shifts_in_r²SCAN_of_the_cell's_107_O": {"mean_change_from_the_perfect_film_of_the_11_within_4_Å_eV": 0.3, "greatest_eV": {"here": 0.9, "at_the_same_sites_in_the_perfect_film": 0.92}, "number_over_+0.8_eV": {"here": 1, "at_the_same_sites_in_the_perfect_film": 2}}, "rough_addition_to_the_shifts_beside_the_defect_if_it_were_alone,_with_no_background_or_free_carriers,_as_a_point_charge_in_the_film's_calculated_static_permittivity_eV": 0.43, "mean_seconds_for_one_hole_on_16_vCPUs,_with_the_last_two_starting_from_r²SCAN's_orbitals": {"the start in PBEsol": 266, "r²SCAN": 352, "LAK": 460, "HSE06": 2772}, "run_times": ["r²SCAN ground state, with core levels and field gradients, in VASP, 2 runs (179 to 180 atoms): 482 to 781 s each on 16 vCPUs (AMD EPYC, Intel Xeon).", "single points with a core hole in r²SCAN, then LAK, then HSE06, in VASP, 2 runs (179 atoms): 3,256 to 4,450 s each on 16 vCPUs (AMD EPYC).", "LAK ground state, with core levels and field gradients, in VASP (179 atoms): 656 s on 16 vCPUs (AMD EPYC).", "HSE06 ground state, with core levels and field gradients, in VASP (179 atoms): 4,010 s on 16 vCPUs (AMD EPYC)."]}